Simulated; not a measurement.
{"formula": "Sr8MgGa2", "space_group": "C2/m", "property": "orbital make-up of the electronic states", "method": {"name": "r²SCAN, with Löwdin's projections of the states", "program": "our DFT code", "known_error": "In our tests on 61 crystals, our DFT code and VASP agreed within 0.05 eV on a centre and 1 point on a share nine times in ten, but another choice of orbitals often changes a share by 10 to 60% of itself, and typically moves a centre by 0.1 eV, or by 0.3 for an early metal's d and 0.7 for a metal's p."}, "notes": ["Our DFT code projects the states on free atoms' orbitals, made orthogonal by Löwdin's method, and our own script averages over energy, so counts and shares are approximate."], "caution": "Some of these results are doubtful; see the notes after them.", "values": {"filled_shells": null, "shares_at_the_fermi_level_percent": null}, "structure": {"cell": {"a": 10.231, "b": 15.111, "c": 6.267, "beta": 103.73}, "sites": [["Sr", "4g", 0, 0.2456, 0], ["Sr", "4i", 0.3777, 0, 0.2071], ["Sr", "8j", 0.194, 0.1338, 0.5869], ["Mg", "2a", 0, 0, 0], ["Ga", "4h", 0, 0.3181, 0.5]], "relaxed_in": "r²SCAN", "starting_structure": "a calculated one from the Alexandria database"}, "ground_state": {"method": "r²SCAN", "program": "our DFT code", "energy_above_hull_meV_per_atom": 56, "magnetic_order": "ferrimagnetic"}, "notes_on_the_results": {"notes": ["A run for this analysis departs from the ground state's: a moment differs by 0.22 μB. So one of the two isn't converged, or they are in different states. For that reason its figures, which follow, don't count as the crystal's values. Filled states per atom, of the shells that this analysis covers, with their centre, and in brackets their mean energies around the 10% and the 90% mark: Ga 4s, 1.7 electrons at −5.69 eV (−6.00 to −3.30); Ga 4p, 3.7 electrons at −0.97 eV (−1.99 to −0.24). Energies are from the Fermi level, and states are counted down to −17 eV. A shell may have gaps between its marks, and a little weight in a distant band can pull either one far out.", "A run for this analysis departs from the ground state's: a moment differs by 0.22 μB. So one of the two isn't converged, or they are in different states. For that reason its figures, which follow, don't count as the crystal's values. States at the Fermi level, per eV and per atom of each element: Sr 4d 0.397, Ga 4s 0.012 and Ga 4p 0.387. So the states there are 62% Sr 4d, 15% Ga 4p and 22% in other orbitals. The d shell of Sr is wide enough to take in part of its neighbours' states, so its share can be too high. All the states, of both spins, per eV and atom: 0.466 at the Fermi level. Below it they average 0.930 over 0.3 eV and 0.757 over 1.5 eV, and above it 0.836 and 1.092. Within 1.5 eV of the Fermi level, and averaged over about 0.1 eV, that density is highest (1.38) at +1.25 eV. It is lowest (0.43) at the lower end of that range.", "The remaining notes are on the crystal's structure and ground state.", "DFT often gives a metal weak moments that the real one lacks, so this one's may not be real."]}, "run_times": {"this_property": ["Our DFT code, r²SCAN single point with density of states, 6 runs (11 atoms, 704-point k-mesh for the density of states, spin-polarised): from 2.8 min (150 k-points) to 9.8 min (441 k-points) on 16 vCPUs, summing to 38 min.", "Our DFT code, r²SCAN single point with density of states, 2 runs (11 atoms, 441 k-points, 704-point k-mesh for the density of states, spin-polarised): 5.6 to 6.8 min each on 32 vCPUs (Intel Xeon).", "Together these used 17 vCPU-hours.", "Of these, the runs added for the analysis of the shells (methods run: r²SCAN) used 8.0 vCPU-hours.", "Of these, the runs added for the analysis of the Fermi level (methods run: r²SCAN) used 8.6 vCPU-hours.", "A calculation may also rest on runs that weren't added for it."]}}